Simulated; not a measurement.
{"formula": "Cu2ZnSnSe4", "space_group": "I-4", "property": "Seebeck coefficient against doping and temperature", "of": {"carriers": "holes"}, "method": {"name": "Boltzmann equation at a constant relaxation time, on r²SCAN's bands with spin–orbit coupling", "program": "The DFT code and BoltzTraP2 26.3.1", "known_error": "In our tests on six undoped semimetals at 300 K, it had the wrong sign in four, and missed the measured coefficients by 9 to 177 μV/K. In our tests on 18 doped crystals with gaps under 1 eV in r²SCAN, it missed 76 measured coefficients by 24 μV/K in the median, and nine in ten by under 100."}, "notes": ["BoltzTraP2 interpolated the bands from 213 k-points that symmetry leaves distinct, and misses further points near the edges by about 2 meV.", "The undoped values hang on the gap, and the coefficient above all on the assumption that electrons and holes have the same relaxation time.", "Each mass is that of one parabolic band with as many holes and the same conductivity or Seebeck coefficient. Those are of the holes alone, and count the undoped crystal's own among them.", "The values without an axis are for grains of all orientations side by side.", "While one sign of carrier conducts, the coefficient depends on how the relaxation time changes with energy, and not on its length. The second set of values has scattering in proportion to the density of states, which in doped crystals missed measurements by more, nearly always falling short, and sometimes had the wrong sign.", "Doping only moves the Fermi level in the static crystal's bands, which is crude at 10²¹ per cm³. Phonon drag and polarons are left out, and whether the crystal can be so doped or so heated isn't calculated.", "The remaining notes are on the crystal's structure and ground state.", "r²SCAN puts Cu's and Ag's filled d levels too high, so such a compound's gap is typically 0.6 to 1.1 eV too narrow, and can close."], "caution": "Some of these results are doubtful; see the notes after them.", "values": {"net_doping_per_cm3": [1e+18, 1e+19, 1e+20, 1e+21], "seebeck_coefficient_microvolt_per_K": {"300 K": [-22, 273, 162, 65], "600 K": [-65, 87, 254, 117], "900 K": [-69, -19, 246, 155]}, "seebeck_coefficient_with_scattering_by_density_of_states_microvolt_per_K": {"300 K": [-92, -205, -7, 33], "600 K": [-31, -66, -163, 33], "900 K": [-18, -29, -101, -41]}, "seebeck_coefficient_by_axis_microvolt_per_K": {"a": {"300 K": [-24, 277, 163, 66], "600 K": [-70, 84, 256, 118], "900 K": [-84, -33, 243, 154]}, "c": {"300 K": [-19, 268, 161, 63], "600 K": [-54, 93, 251, 117], "900 K": [-38, 11, 252, 157]}}, "conductivity_over_relaxation_time_1e18_per_ohm_m_s": {"300 K": [0.2, 0.39, 3.4, 32], "600 K": [1.0, 0.86, 3.3, 30], "900 K": [2.4, 2.2, 3.6, 28]}, "conductivity_over_relaxation_time_by_axis_1e18_per_ohm_m_s": {"a": {"300 K": [0.19, 0.38, 3.3, 32], "600 K": [1.0, 0.85, 3.3, 30], "900 K": [2.5, 2.3, 3.5, 28]}, "c": {"300 K": [0.21, 0.42, 3.5, 31], "600 K": [1.0, 0.88, 3.4, 30], "900 K": [2.3, 2.1, 3.6, 28]}}, "undoped_seebeck_coefficient_microvolt_per_K": {"300 K": -94, "600 K": -78, "900 K": -74}, "undoped_seebeck_coefficient_with_scattering_by_density_of_states_microvolt_per_K": {"300 K": -53, "600 K": -26, "900 K": -17}, "undoped_seebeck_coefficient_by_axis_microvolt_per_K": {"a": {"300 K": -96, "600 K": -83, "900 K": -88}, "c": {"300 K": -90, "600 K": -68, "900 K": -42}}, "undoped_conductivity_over_relaxation_time_1e18_per_ohm_m_s": {"300 K": 0.28, "600 K": 1.1, "900 K": 2.4}, "undoped_conductivity_over_relaxation_time_by_axis_1e18_per_ohm_m_s": {"a": {"300 K": 0.27, "600 K": 1.1, "900 K": 2.5}, "c": {"300 K": 0.29, "600 K": 1.1, "900 K": 2.3}}, "undoped_carriers_of_each_sign_per_cm3": {"300 K": 4.8e+17, "600 K": 3.7e+18, "900 K": 1.5e+19}, "fermi_level_below_the_valence_band_top_eV": {"300 K": [-0.07, -0.01, 0.07, 0.23], "600 K": [-0.15, -0.1, 0.02, 0.21], "900 K": [-0.2, -0.18, -0.05, 0.18]}, "conductivity_mass_in_electron_masses": {"300 K": [0.77, 0.78, 0.84, 0.89], "600 K": [0.86, 0.86, 0.87, 0.93], "900 K": [0.93, 0.93, 0.93, 1.0]}, "seebeck_mass_in_electron_masses": {"300 K": [1.2, 1.2, 1.5, 2.2], "600 K": [1.7, 1.7, 1.8, 2.2], "900 K": [2.0, 2.0, 2.0, 2.2]}, "highest_power_factor_over_relaxation_time_1e10_W_per_m_K2_s": {"300 K": 14, "600 K": 42, "900 K": 68}, "doping_at_that_power_factor_per_cm3": {"300 K": 7e+20, "600 K": 1e+21, "900 K": 1e+21}, "seebeck_coefficient_at_that_power_factor_microvolt_per_K": {"300 K": 80, "600 K": 120, "900 K": 155}, "with_a_coefficient_of_at_least_100_microvolt_per_K": {"highest_power_factor_over_relaxation_time_1e10_W_per_m_K2_s": {"300 K": 13}, "doping_at_that_power_factor_per_cm3": {"300 K": 4e+20}, "seebeck_coefficient_at_that_power_factor_microvolt_per_K": {"300 K": 101}}, "gap_of_these_bands_eV": 0.04}, "structure": {"cell": {"a": 5.7, "c": 11.378}, "sites": [["Cu", "2a", 0, 0, 0], ["Cu", "2c", 0, 0.5, 0.25], ["Zn", "2b", 0, 0, 0.5], ["Sn", "2d", 0, 0.5, 0.75], ["Se", "8g", 0.2333, 0.259, 0.1201]], "relaxed_in": "r²SCAN", "starting_structure": "a calculated one from the Materials Project"}, "ground_state": {"method": "r²SCAN", "program": "dft", "energy_above_hull_meV_per_atom": 6, "magnetic_order": "none"}, "notes_on_the_results": {"notes": ["The undoped crystal's own electrons and holes change the coefficient by 10 μV/K or more up to 10¹⁹ per cm³ at 300 K, up to 10²⁰ at 600 K and up to 10²⁰ at 900 K, and the second set's often at heavier doping and lower temperature too. Those values, of which some even have their sign reversed, hang on the gap, and on giving electrons and holes the same relaxation time. r²SCAN usually makes a gap too narrow. HSE06 gives these bands a gap of 0.75 eV.", "The bands have a gap of 0.04 eV, against a gap of 0.08 eV without spin–orbit coupling. A narrow gap or an overlap can change much with the method, and these results with it.", "Within 0.3 eV of their top, the valence bands have maxima at Γ (one valley), at Γ (one valley, 0.03 eV lower) and at Γ (one valley, 0.16 eV lower).", "The highest power factor is sought among the dopings of 10¹⁷ to 10²¹ per cm³ that give the coefficient the carriers' own sign, and leave the Fermi level within 0.5 eV of the gap. At 900 K it is still rising at one of those limits. At 300 K its coefficient is under 100 μV/K in size, so the carriers' own conduction of heat would leave a poor thermoelectric."]}, "run_times": {"this_property": ["r²SCAN+SOC single point with band energies, 4 runs (8 atoms, 300 k-points): from 59 s (bands at 3 k-points) to 3.5 min (bands at 131 k-points) on 16 vCPUs (AMD EPYC), summing to 8.9 min.", "BoltzTraP2, band interpolation and Boltzmann transport (8 atoms, 10 bands, 213 irreducible k-points): 13 s on 4 vCPUs (AMD EPYC).", "BoltzTraP2, band interpolation and search for valleys (8 atoms, 10 bands, 213 irreducible k-points): 13 s on 4 vCPUs (AMD EPYC).", "Together these used 2.4 vCPU-hours."]}}